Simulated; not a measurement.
{"formula": "Y2Ru2CP2", "space_group": "C2/m", "property": "band gap", "method": {"name": "HSE06, without phonons or spin–orbit coupling", "program": "dft", "known_error": "In our tests HSE06 closed several narrow gaps, of up to 0.3 eV, and an optical one of 0.75 eV. A zero can also be false where the real crystal has a lower symmetry."}, "structure": {"cell": {"a": 10.949, "b": 3.905, "c": 6.654, "beta": 125.9}, "sites": [["Y", "4i", 0.434, 0, 0.6899], ["Ru", "4i", 0.1969, 0, 0.0858], ["C", "2a", 0, 0, 0], ["P", "4i", 0.1758, 0, 0.7068]], "relaxed_in": "r²SCAN", "starting_structure": "a calculated one from the Alexandria database"}, "values": {"band_gap_eV": 0.0}, "ground_state": {"method": "r²SCAN", "program": "dft", "energy_above_hull_meV_per_atom": 97, "band_gap_eV": 0.0, "magnetic_order": "none"}, "run_times": {"this_property": ["HSE06 single point with band energies (7 atoms, 135 k-points, bands at 13 k-points): 15 s on 16 vCPUs (AMD EPYC)."]}}